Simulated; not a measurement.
{"material": "amorphous Lu₀.₉Zr₀.₁O₁.₅₅ on GaN", "family": "amorphous insulators on GaN and silicon carbide", "design": {"channel": "GaN", "host": "Lu", "guest": "Zr", "share": 0.1, "nitrogen": 0}, "what": "one periodic stack of amorphous Lu₀.₉Zr₀.₁O₁.₅₅ and GaN(0001), with two interfaces", "formula": "Ga120Lu36Zr4H18N120O71", "method": "Quenched from the melt with the learned potential PET-MAD, and partly relaxed in r²SCAN with the channel's inner planes held. The barriers use this stack's line-up, HSE06 edges for the channel, and dielectric-dependent PBE0 edges for the vibrating glass. The channel is two mirrored halves, whose backs are capped with hydrogen and face each other across a gap.", "check_against_measurements": {"summary": "Barriers for holes were compared with 18 photoemission values from three groups, mostly of simple oxides on GaN. A change of insulator within one group's values was 0.63 eV off, against 1.03 eV for predicting no change, but among the metal oxides alone it was hardly better than predicting no change. Barriers for electrons failed the same check (1.6 eV off, no better than no change), and oxynitrides, the interface's own dipole and the other properties are unchecked.", "properties": {"barrier for holes": {"bar": "missed, with an error in a change of 0.63 eV, where 0.5 was allowed and predicting no change gives 1.03", "least_change_taken_as_resolved": "0.65 eV"}}, "failed": {"barrier for electrons": "an error in a change of 1.63 eV, against a bar of 0.50 and 1.60 for predicting no change"}}, "known_limit": "Against 12 measured cases on GaN and SiC, ten of this method's conduction edges were within about 0.8 eV, as often high as low. MgO's was about 3 eV too low, and that of an oxide of Al and Ti 1.5 eV too high. So a change in the barrier for electrons between insulators was no better than predicting none.", "caveats": ["By our own rule, a cell is partly crystallised if its cations' strongest Bragg peak is over half a perfect crystal's. Glassy ones have 0.15 to 0.4 of it, and some lie between.", "The hybrid's gaps of these glasses can miss those of real films by about 2 eV either way. Silica's is 9.9 eV against a measured 8.9 (Afanas'ev and Stesmans, 2000), and MgO's barriers on GaN are 2.3 eV for holes and 0.1 for electrons, against a measured 1.2 and 2.8 (Supardan and colleagues, 2019)."], "quench_ps": 13.8, "partly_crystallised": false, "strongest_bragg_peak_of_the_cations": 0.436, "barriers_ev": {"electrons": 1.892, "holes": 0.742}, "r2scan_gap_at_one_k_point_ev": 2.058, "largest_force_left_ev_angstrom": 0.104, "structure_from_learned_potential": {"lattice_angstrom": [[9.567, 5.524, 0.0], [-9.567, 5.524, 0.0], [0.0, 0.0, 45.057]], "sites_fractional": [["Ga", 0.9979, 0.5068, 0.6201], ["Ga", 0.1653, 0.8378, 0.6236], ["Ga", 0.9961, 0.9988, 0.622], ["Ga", 0.1636, 0.3327, 0.6134], ["Ga", 0.3293, 0.6636, 0.6248], ["Ga", 0.3356, 0.1694, 0.6223], ["Ga", 0.4967, 0.4984, 0.6241], ["Ga", 0.6654, 0.8328, 0.6216], ["Ga", 0.4971, 0.9993, 0.6225], ["Ga", 0.6663, 0.3341, 0.6226], ["Ga", 0.8312, 0.6677, 0.623], ["Ga", 0.829, 0.1637, 0.6223], ["N", 0.1686, 0.6717, 0.6085], ["N", 0.3324, 0.0011, 0.6083], ["N", 0.1657, 0.166, 0.6079], ["N", 0.332, 0.5004, 0.6081], ["N", 0.4953, 0.8301, 0.6094], ["N", 0.5003, 0.3352, 0.6084], ["N", 0.6614, 0.6646, 0.6085], ["N", 0.832, 0.0009, 0.6075], ["N", 0.6641, 0.1665, 0.6082], ["N", 0.8285, 0.5009, 0.6074], ["N", 0.9982, 0.8331, 0.6082], ["N", 0.9962, 0.3343, 0.6083], ["Ga", 0.168, 0.6684, 0.5653], ["Ga", 0.3332, 0.9995, 0.5652], ["Ga", 0.1667, 0.1642, 0.5639], ["Ga", 0.3361, 0.5028, 0.5642], ["Ga", 0.4993, 0.8329, 0.5656], ["Ga", 0.5005, 0.334, 0.5652], ["Ga", 0.6663, 0.6663, 0.5653], ["Ga", 0.8332, 0.9999, 0.5646], ["Ga", 0.6658, 0.1667, 0.565], ["Ga", 0.8317, 0.5003, 0.5646], ["Ga", 0.9998, 0.8324, 0.5651], ["Ga", 0.9972, 0.3332, 0.5639], ["N", 0.0, 0.5, 0.5509], ["N", 0.1667, 0.8333, 0.5509], ["N", 0.0, 0.0, 0.5509], ["N", 0.1667, 0.3333, 0.5509], ["N", 0.3333, 0.6667, 0.5509], ["N", 0.3333, 0.1667, 0.5509], ["N", 0.5, 0.5, 0.5509], ["N", 0.6667, 0.8333, 0.5509], ["N", 0.5, 0.0, 0.5509], ["N", 0.6667, 0.3333, 0.5509], ["N", 0.8333, 0.6667, 0.5509], ["N", 0.8333, 0.1667, 0.5509], ["Ga", 0.0, 0.5, 0.5074], ["Ga", 0.1667, 0.8333, 0.5074], ["Ga", 0.0, 0.0, 0.5074], ["Ga", 0.1667, 0.3333, 0.5074], ["Ga", 0.3333, 0.6667, 0.5074], ["Ga", 0.3333, 0.1667, 0.5074], ["Ga", 0.5, 0.5, 0.5074], ["Ga", 0.6667, 0.8333, 0.5074], ["Ga", 0.5, 0.0, 0.5074], ["Ga", 0.6667, 0.3333, 0.5074], ["Ga", 0.8333, 0.6667, 0.5074], ["Ga", 0.8333, 0.1667, 0.5074], ["N", 0.1667, 0.6667, 0.4932], ["N", 0.3333, 1.0, 0.4932], ["N", 0.1667, 0.1667, 0.4932], ["N", 0.3333, 0.5, 0.4932], ["N", 0.5, 0.8333, 0.4932], ["N", 0.5, 0.3333, 0.4932], ["N", 0.6667, 0.6667, 0.4932], ["N", 0.8333, 1.0, 0.4932], ["N", 0.6667, 0.1667, 0.4932], ["N", 0.8333, 0.5, 0.4932], ["N", 0.0, 0.8333, 0.4932], ["N", 1.0, 0.3333, 0.4932], ["Ga", 0.1667, 0.6667, 0.4498], ["Ga", 0.3333, 1.0, 0.4498], ["Ga", 0.1667, 0.1667, 0.4498], ["Ga", 0.3333, 0.5, 0.4498], ["Ga", 0.5, 0.8333, 0.4498], ["Ga", 0.5, 0.3333, 0.4498], ["Ga", 0.6667, 0.6667, 0.4498], ["Ga", 0.8333, 1.0, 0.4498], ["Ga", 0.6667, 0.1667, 0.4498], ["Ga", 0.8333, 0.5, 0.4498], ["Ga", 0.0, 0.8333, 0.4498], ["Ga", 1.0, 0.3333, 0.4498], ["N", 0.0, 0.5, 0.4356], ["N", 0.1667, 0.8333, 0.4356], ["N", 0.0, 0.0, 0.4356], ["N", 0.1667, 0.3333, 0.4356], ["N", 0.3333, 0.6667, 0.4356], ["N", 0.3333, 0.1667, 0.4356], ["N", 0.5, 0.5, 0.4356], ["N", 0.6667, 0.8333, 0.4356], ["N", 0.5, 0.0, 0.4356], ["N", 0.6667, 0.3333, 0.4356], ["N", 0.8333, 0.6667, 0.4356], ["N", 0.8333, 0.1667, 0.4356], ["Ga", 0.0, 0.5, 0.3921], ["Ga", 0.1667, 0.8333, 0.3921], ["Ga", 0.0, 0.0, 0.3921], ["Ga", 0.1667, 0.3333, 0.3921], ["Ga", 0.3333, 0.6667, 0.3921], ["Ga", 0.3333, 0.1667, 0.3921], ["Ga", 0.5, 0.5, 0.3921], ["Ga", 0.6667, 0.8333, 0.3921], ["Ga", 0.5, 0.0, 0.3921], ["Ga", 0.6667, 0.3333, 0.3921], ["Ga", 0.8333, 0.6667, 0.3921], ["Ga", 0.8333, 0.1667, 0.3921], ["N", 0.1667, 0.6667, 0.3779], ["N", 0.3333, 1.0, 0.3779], ["N", 0.1667, 0.1667, 0.3779], ["N", 0.3333, 0.5, 0.3779], ["N", 0.5, 0.8333, 0.3779], ["N", 0.5, 0.3333, 0.3779], ["N", 0.6667, 0.6667, 0.3779], ["N", 0.8333, 1.0, 0.3779], ["N", 0.6667, 0.1667, 0.3779], ["N", 0.8333, 0.5, 0.3779], ["N", 0.0, 0.8333, 0.3779], ["N", 1.0, 0.3333, 0.3779], ["H", 0.3333, 1.0, 0.3553], ["H", 0.1667, 0.1667, 0.3553], ["H", 0.3333, 0.5, 0.3553], ["H", 0.5, 0.8333, 0.3553], ["H", 0.6667, 0.6667, 0.3553], ["H", 0.6667, 0.1667, 0.3553], ["H", 0.8333, 0.5, 0.3553], ["H", 0.0, 0.8333, 0.3553], ["H", 1.0, 0.3333, 0.3553], ["Ga", 0.9978, 0.5006, 0.9991], ["Ga", 0.1669, 0.8339, 0.0087], ["Ga", 0.9986, 0.9967, 0.999], ["Ga", 0.1671, 0.3283, 0.0001], ["Ga", 0.3319, 0.6642, 0.001], ["Ga", 0.3356, 0.1693, 0.002], ["Ga", 0.4969, 0.5001, 0.0004], ["Ga", 0.6668, 0.8312, 0.0009], ["Ga", 0.504, 0.9974, 0.9989], ["Ga", 0.6648, 0.3306, 0.9993], ["Ga", 0.8282, 0.6616, 0.9986], ["Ga", 0.8358, 0.1697, 0.9999], ["N", 0.1644, 0.6651, 0.0147], ["N", 0.3366, 0.0002, 0.0142], ["N", 0.1647, 0.1619, 0.0148], ["N", 0.3297, 0.4964, 0.015], ["N", 0.4984, 0.8309, 0.0147], ["N", 0.502, 0.3354, 0.0147], ["N", 0.6667, 0.6653, 0.0147], ["N", 0.835, 0.0008, 0.0137], ["N", 0.6667, 0.166, 0.0142], ["N", 0.8317, 0.4973, 0.0138], ["N", 0.9964, 0.8293, 0.014], ["N", 0.0032, 0.3364, 0.0136], ["Ga", 0.1662, 0.6641, 0.0587], ["Ga", 0.3363, 0.0021, 0.0586], ["Ga", 0.166, 0.1662, 0.0578], ["Ga", 0.333, 0.499, 0.0579], ["Ga", 0.5001, 0.8334, 0.0577], ["Ga", 0.5014, 0.3347, 0.0578], ["Ga", 0.6666, 0.6664, 0.0577], ["Ga", 0.8335, 0.0005, 0.0573], ["Ga", 0.6671, 0.167, 0.0574], ["Ga", 0.833, 0.4995, 0.0572], ["Ga", 0.997, 0.8327, 0.0583], ["Ga", 0.0005, 0.3337, 0.0573], ["N", 0.0, 0.5, 0.0718], ["N", 0.1667, 0.8333, 0.0718], ["N", 0.0, 0.0, 0.0718], ["N", 0.1667, 0.3333, 0.0718], ["N", 0.3333, 0.6667, 0.0718], ["N", 0.3333, 0.1667, 0.0718], ["N", 0.5, 0.5, 0.0718], ["N", 0.6667, 0.8333, 0.0718], ["N", 0.5, 0.0, 0.0718], ["N", 0.6667, 0.3333, 0.0718], ["N", 0.8333, 0.6667, 0.0718], ["N", 0.8333, 0.1667, 0.0718], ["Ga", 0.0, 0.5, 0.1153], ["Ga", 0.1667, 0.8333, 0.1153], ["Ga", 0.0, 0.0, 0.1153], ["Ga", 0.1667, 0.3333, 0.1153], ["Ga", 0.3333, 0.6667, 0.1153], ["Ga", 0.3333, 0.1667, 0.1153], ["Ga", 0.5, 0.5, 0.1153], ["Ga", 0.6667, 0.8333, 0.1153], ["Ga", 0.5, 0.0, 0.1153], ["Ga", 0.6667, 0.3333, 0.1153], ["Ga", 0.8333, 0.6667, 0.1153], ["Ga", 0.8333, 0.1667, 0.1153], ["N", 0.1667, 0.6667, 0.1295], ["N", 0.3333, 1.0, 0.1295], ["N", 0.1667, 0.1667, 0.1295], ["N", 0.3333, 0.5, 0.1295], ["N", 0.5, 0.8333, 0.1295], ["N", 0.5, 0.3333, 0.1295], ["N", 0.6667, 0.6667, 0.1295], ["N", 0.8333, 1.0, 0.1295], ["N", 0.6667, 0.1667, 0.1295], ["N", 0.8333, 0.5, 0.1295], ["N", 0.0, 0.8333, 0.1295], ["N", 1.0, 0.3333, 0.1295], ["Ga", 0.1667, 0.6667, 0.1729], ["Ga", 0.3333, 1.0, 0.1729], ["Ga", 0.1667, 0.1667, 0.1729], ["Ga", 0.3333, 0.5, 0.1729], ["Ga", 0.5, 0.8333, 0.1729], ["Ga", 0.5, 0.3333, 0.1729], ["Ga", 0.6667, 0.6667, 0.1729], ["Ga", 0.8333, 1.0, 0.1729], ["Ga", 0.6667, 0.1667, 0.1729], ["Ga", 0.8333, 0.5, 0.1729], ["Ga", 0.0, 0.8333, 0.1729], ["Ga", 1.0, 0.3333, 0.1729], ["N", 0.0, 0.5, 0.1871], ["N", 0.1667, 0.8333, 0.1871], ["N", 0.0, 0.0, 0.1871], ["N", 0.1667, 0.3333, 0.1871], ["N", 0.3333, 0.6667, 0.1871], ["N", 0.3333, 0.1667, 0.1871], ["N", 0.5, 0.5, 0.1871], ["N", 0.6667, 0.8333, 0.1871], ["N", 0.5, 0.0, 0.1871], ["N", 0.6667, 0.3333, 0.1871], ["N", 0.8333, 0.6667, 0.1871], ["N", 0.8333, 0.1667, 0.1871], ["Ga", 0.0, 0.5, 0.2306], ["Ga", 0.1667, 0.8333, 0.2306], ["Ga", 0.0, 0.0, 0.2306], ["Ga", 0.1667, 0.3333, 0.2306], ["Ga", 0.3333, 0.6667, 0.2306], ["Ga", 0.3333, 0.1667, 0.2306], ["Ga", 0.5, 0.5, 0.2306], ["Ga", 0.6667, 0.8333, 0.2306], ["Ga", 0.5, 0.0, 0.2306], ["Ga", 0.6667, 0.3333, 0.2306], ["Ga", 0.8333, 0.6667, 0.2306], ["Ga", 0.8333, 0.1667, 0.2306], ["N", 0.1667, 0.6667, 0.2448], ["N", 0.3333, 1.0, 0.2448], ["N", 0.1667, 0.1667, 0.2448], ["N", 0.3333, 0.5, 0.2448], ["N", 0.5, 0.8333, 0.2448], ["N", 0.5, 0.3333, 0.2448], ["N", 0.6667, 0.6667, 0.2448], ["N", 0.8333, 1.0, 0.2448], ["N", 0.6667, 0.1667, 0.2448], ["N", 0.8333, 0.5, 0.2448], ["N", 0.0, 0.8333, 0.2448], ["N", 1.0, 0.3333, 0.2448], ["H", 0.3333, 1.0, 0.2674], ["H", 0.1667, 0.1667, 0.2674], ["H", 0.3333, 0.5, 0.2674], ["H", 0.5, 0.8333, 0.2674], ["H", 0.6667, 0.6667, 0.2674], ["H", 0.6667, 0.1667, 0.2674], ["H", 0.8333, 0.5, 0.2674], ["H", 0.0, 0.8333, 0.2674], ["H", 1.0, 0.3333, 0.2674], ["Lu", 0.8665, 0.2189, 0.8131], ["Lu", 0.5038, 0.136, 0.8145], ["O", 0.6701, 0.3366, 0.6642], ["O", 0.1703, 0.1029, 0.7693], ["O", 0.816, 0.0366, 0.8959], ["O", 0.8285, 0.4821, 0.7188], ["O", 0.6563, 0.3276, 0.9577], ["O", 0.684, 0.8588, 0.6623], ["Zr", 0.0139, 0.1171, 0.7443], ["O", 0.8201, 0.1659, 0.663], ["O", 0.0235, 0.7964, 0.7869], ["Lu", 0.4789, 0.6702, 0.8699], ["O", 0.1655, 0.7178, 0.8413], ["Lu", 0.876, 0.6805, 0.7496], ["O", 0.1661, 0.3067, 0.9586], ["O", 0.8738, 0.4909, 0.7748], ["Lu", 0.2033, 0.8797, 0.8745], ["O", 0.0637, 0.2007, 0.8257], ["O", 0.3907, 0.4871, 0.7274], ["O", 0.8596, 0.9954, 0.7785], ["O", 0.3048, 0.5503, 0.9001], ["Zr", 0.1713, 0.1387, 0.9369], ["Lu", 0.7011, 0.8373, 0.8146], ["Zr", 0.1398, 0.5415, 0.8701], ["O", 0.9883, 0.8119, 0.8927], ["O", 0.0256, 0.2925, 0.7664], ["O", 0.5162, 0.0035, 0.9584], ["Lu", 0.5749, 0.479, 0.8092], ["O", 0.4717, 0.4798, 0.6645], ["O", 0.6966, 0.2131, 0.8401], ["Lu", 0.3323, 0.1959, 0.8726], ["O", 0.8241, 0.6481, 0.9583], ["O", 0.6993, 0.6512, 0.7784], ["O", 0.0161, 0.9886, 0.9584], ["O", 0.297, 0.6215, 0.6648], ["O", 0.7893, 0.0368, 0.8374], ["O", 0.5237, 0.8392, 0.8399], ["O", 0.8129, 0.6751, 0.6632], ["Lu", 0.4888, 0.6834, 0.9355], ["Lu", 0.1942, 0.4081, 0.8055], ["Lu", 0.9725, 0.0664, 0.8669], ["O", 0.2729, 0.0449, 0.9105], ["O", 0.8385, 0.0355, 0.7176], ["Lu", 0.5485, 0.666, 0.7477], ["O", 0.6602, 0.8313, 0.9605], ["Lu", 0.6792, 0.9974, 0.7555], ["O", 0.0039, 0.9052, 0.7254], ["O", 0.1922, 0.5901, 0.7844], ["O", 0.3124, 0.648, 0.9608], ["O", 0.2972, 0.5602, 0.8405], ["Lu", 0.8401, 0.8483, 0.69], ["Lu", 0.363, 0.2915, 0.7495], ["O", 0.6727, 0.1612, 0.7167], ["Lu", 0.4922, 0.1636, 0.6909], ["Lu", 0.6348, 0.4942, 0.9333], ["O", 0.4233, 0.038, 0.86], ["Lu", 0.1621, 0.4732, 0.936], ["O", 0.1695, 0.0284, 0.8471], ["O", 0.8846, 0.8644, 0.8397], ["O", 0.338, 0.1673, 0.6627], ["O", 0.3844, 0.4375, 0.7867], ["Lu", 0.2073, 0.9109, 0.7564], ["O", 0.1697, 0.8482, 0.6647], ["O", 0.1139, 0.7113, 0.7319], ["Lu", 0.6747, 0.3472, 0.87], ["O", 0.3563, 0.9444, 0.7902], ["Lu", 0.6876, 0.3176, 0.7515], ["O", 0.5087, 0.0051, 0.6641], ["Lu", 0.0489, 0.9916, 0.8085], ["O", 0.8403, 0.1871, 0.9592], ["O", 0.1758, 0.218, 0.7138], ["O", 0.665, 0.1786, 0.9052], ["Zr", 0.6592, 0.9942, 0.6877], ["O", 0.7142, 0.6766, 0.7196], ["Lu", 0.35, 0.7637, 0.8098], ["O", 0.5109, 0.3178, 0.9025], ["O", 0.0024, 0.5128, 0.9573], ["O", 0.7905, 0.535, 0.8408], ["O", 0.0069, 0.4297, 0.8326], ["O", 0.6106, 0.644, 0.8396], ["Lu", 0.1675, 0.0226, 0.6894], ["O", 0.0077, 0.396, 0.9001], ["Lu", 0.864, 0.3515, 0.6874], ["Lu", 0.976, 0.6016, 0.8149], ["O", 0.4971, 0.3073, 0.8406], ["O", 0.1551, 0.1984, 0.8955], ["O", 0.534, 0.8471, 0.9026], ["O", 0.1522, 0.687, 0.9005], ["O", 0.9828, 0.5225, 0.6598], ["Lu", 0.4777, 0.1404, 0.9321], ["O", 0.4918, 0.5157, 0.9601], ["O", 0.5389, 0.3347, 0.7207], ["O", 0.6899, 0.1613, 0.7815], ["O", 0.0016, 0.0013, 0.6622], ["O", 0.5446, 0.8096, 0.7806], ["Lu", 0.6539, 0.5045, 0.6892], ["O", 0.6188, 0.637, 0.9016], ["O", 0.5245, 0.2909, 0.7804], ["O", 0.3431, 0.1785, 0.9614], ["O", 0.5642, 0.8502, 0.7205], ["Lu", 0.6319, 0.0218, 0.8689], ["Lu", 0.0506, 0.5008, 0.7498], ["Lu", 0.7933, 0.6917, 0.8702], ["O", 0.0859, 0.4473, 0.7061], ["Lu", 0.834, 0.3371, 0.931], ["O", 0.8111, 0.5089, 0.9046], ["Lu", 0.6996, 0.0037, 0.9345], ["Lu", 0.2774, 0.4347, 0.6899], ["O", 0.3269, 0.055, 0.7224], ["Lu", 0.1502, 0.6668, 0.6861], ["Lu", 0.9838, 0.6803, 0.927]]}, "structure_after_r2scan": {"lattice_angstrom": [[9.567, 5.524, 0.0], [-9.567, 5.524, 0.0], [0.0, 0.0, 45.057]], "sites_fractional": [["Ga", 0.9988, 0.5072, 0.6204], ["Ga", 0.1664, 0.8379, 0.6238], ["Ga", 0.9972, 0.9985, 0.6223], ["Ga", 0.1646, 0.333, 0.6137], ["Ga", 0.3303, 0.6635, 0.6249], ["Ga", 0.3373, 0.1694, 0.6226], ["Ga", 0.4975, 0.4983, 0.6242], ["Ga", 0.667, 0.8332, 0.622], ["Ga", 0.4984, 0.9994, 0.6229], ["Ga", 0.6676, 0.3346, 0.623], ["Ga", 0.8323, 0.6678, 0.6234], ["Ga", 0.8302, 0.1641, 0.6226], ["N", 0.1697, 0.6718, 0.6085], ["N", 0.3338, 0.0013, 0.6084], ["N", 0.167, 0.1663, 0.6081], ["N", 0.333, 0.5005, 0.608], ["N", 0.4967, 0.8305, 0.6095], ["N", 0.5015, 0.3354, 0.6084], ["N", 0.6627, 0.665, 0.6086], ["N", 0.8334, 0.0014, 0.6076], ["N", 0.6652, 0.1667, 0.6083], ["N", 0.8296, 0.5013, 0.6075], ["N", 0.9992, 0.8332, 0.6083], ["N", 0.9972, 0.3348, 0.6083], ["Ga", 0.1682, 0.6687, 0.5655], ["Ga", 0.3334, 0.9995, 0.5654], ["Ga", 0.1669, 0.1642, 0.5643], ["Ga", 0.3363, 0.503, 0.5644], ["Ga", 0.4994, 0.8331, 0.5659], ["Ga", 0.5008, 0.334, 0.5655], ["Ga", 0.6665, 0.6663, 0.5656], ["Ga", 0.8332, 1.0, 0.5649], ["Ga", 0.6658, 0.1668, 0.5653], ["Ga", 0.8317, 0.5004, 0.5649], ["Ga", 0.9998, 0.8323, 0.5654], ["Ga", 0.9972, 0.3333, 0.5641], ["N", 0.0, 0.5, 0.5509], ["N", 0.1667, 0.8333, 0.5509], ["N", 0.0, 0.0, 0.5509], ["N", 0.1667, 0.3333, 0.5509], ["N", 0.3333, 0.6667, 0.5509], ["N", 0.3333, 0.1667, 0.5509], ["N", 0.5, 0.5, 0.5509], ["N", 0.6667, 0.8333, 0.5509], ["N", 0.5, 0.0, 0.5509], ["N", 0.6667, 0.3333, 0.5509], ["N", 0.8333, 0.6667, 0.5509], ["N", 0.8333, 0.1667, 0.5509], ["Ga", 0.0, 0.5, 0.5074], ["Ga", 0.1667, 0.8333, 0.5074], ["Ga", 0.0, 0.0, 0.5074], ["Ga", 0.1667, 0.3333, 0.5074], ["Ga", 0.3333, 0.6667, 0.5074], ["Ga", 0.3333, 0.1667, 0.5074], ["Ga", 0.5, 0.5, 0.5074], ["Ga", 0.6667, 0.8333, 0.5074], ["Ga", 0.5, 0.0, 0.5074], ["Ga", 0.6667, 0.3333, 0.5074], ["Ga", 0.8333, 0.6667, 0.5074], ["Ga", 0.8333, 0.1667, 0.5074], ["N", 0.1667, 0.6667, 0.4932], ["N", 0.3333, 1.0, 0.4932], ["N", 0.1667, 0.1667, 0.4932], ["N", 0.3333, 0.5, 0.4932], ["N", 0.5, 0.8333, 0.4932], ["N", 0.5, 0.3333, 0.4932], ["N", 0.6667, 0.6667, 0.4932], ["N", 0.8333, 1.0, 0.4932], ["N", 0.6667, 0.1667, 0.4932], ["N", 0.8333, 0.5, 0.4932], ["N", 0.0, 0.8333, 0.4932], ["N", 1.0, 0.3333, 0.4932], ["Ga", 0.1667, 0.6667, 0.4498], ["Ga", 0.3333, 1.0, 0.4498], ["Ga", 0.1667, 0.1667, 0.4498], ["Ga", 0.3333, 0.5, 0.4498], ["Ga", 0.5, 0.8333, 0.4498], ["Ga", 0.5, 0.3333, 0.4498], ["Ga", 0.6667, 0.6667, 0.4498], ["Ga", 0.8333, 1.0, 0.4498], ["Ga", 0.6667, 0.1667, 0.4498], ["Ga", 0.8333, 0.5, 0.4498], ["Ga", 0.0, 0.8333, 0.4498], ["Ga", 1.0, 0.3333, 0.4498], ["N", 0.0, 0.5, 0.4356], ["N", 0.1667, 0.8333, 0.4356], ["N", 0.0, 0.0, 0.4356], ["N", 0.1667, 0.3333, 0.4356], ["N", 0.3333, 0.6667, 0.4356], ["N", 0.3333, 0.1667, 0.4356], ["N", 0.5, 0.5, 0.4356], ["N", 0.6667, 0.8333, 0.4356], ["N", 0.5, 0.0, 0.4356], ["N", 0.6667, 0.3333, 0.4356], ["N", 0.8333, 0.6667, 0.4356], ["N", 0.8333, 0.1667, 0.4356], ["Ga", 0.0, 0.5, 0.3921], ["Ga", 0.1667, 0.8333, 0.3921], ["Ga", 0.0, 0.0, 0.3921], ["Ga", 0.1667, 0.3333, 0.3921], ["Ga", 0.3333, 0.6667, 0.3921], ["Ga", 0.3333, 0.1667, 0.3921], ["Ga", 0.5, 0.5, 0.3921], ["Ga", 0.6667, 0.8333, 0.3921], ["Ga", 0.5, 0.0, 0.3921], ["Ga", 0.6667, 0.3333, 0.3921], ["Ga", 0.8333, 0.6667, 0.3921], ["Ga", 0.8333, 0.1667, 0.3921], ["N", 0.1667, 0.6667, 0.3779], ["N", 0.3333, 1.0, 0.3779], ["N", 0.1667, 0.1667, 0.3779], ["N", 0.3333, 0.5, 0.3779], ["N", 0.5, 0.8333, 0.3779], ["N", 0.5, 0.3333, 0.3779], ["N", 0.6667, 0.6667, 0.3779], ["N", 0.8333, 1.0, 0.3779], ["N", 0.6667, 0.1667, 0.3779], ["N", 0.8333, 0.5, 0.3779], ["N", 0.0, 0.8333, 0.3779], ["N", 1.0, 0.3333, 0.3779], ["H", 0.3333, 1.0, 0.3553], ["H", 0.1667, 0.1667, 0.3553], ["H", 0.3333, 0.5, 0.3553], ["H", 0.5, 0.8333, 0.3553], ["H", 0.6667, 0.6667, 0.3553], ["H", 0.6667, 0.1667, 0.3553], ["H", 0.8333, 0.5, 0.3553], ["H", 0.0, 0.8333, 0.3553], ["H", 1.0, 0.3333, 0.3553], ["Ga", 0.9993, 0.5016, 0.9989], ["Ga", 0.1682, 0.835, 0.0082], ["Ga", 0.0006, 0.9974, 0.9989], ["Ga", 0.1687, 0.3286, 0.0001], ["Ga", 0.333, 0.6647, 0.0011], ["Ga", 0.3371, 0.1706, 0.0017], ["Ga", 0.4986, 0.5016, 0.0003], ["Ga", 0.6686, 0.8326, 0.0008], ["Ga", 0.5057, 0.9982, 0.9987], ["Ga", 0.666, 0.3315, 0.999], ["Ga", 0.8295, 0.6622, 0.9986], ["Ga", 0.8375, 0.1714, 0.9996], ["N", 0.1657, 0.6663, 0.0148], ["N", 0.3381, 0.0012, 0.0142], ["N", 0.1663, 0.1625, 0.0149], ["N", 0.3311, 0.4969, 0.0151], ["N", 0.4998, 0.8315, 0.0147], ["N", 0.5033, 0.3366, 0.0146], ["N", 0.6683, 0.6666, 0.0148], ["N", 0.8372, 0.0026, 0.0136], ["N", 0.6682, 0.1669, 0.0143], ["N", 0.8331, 0.4979, 0.0139], ["N", 0.9975, 0.8299, 0.0142], ["N", 0.005, 0.3376, 0.0137], ["Ga", 0.1662, 0.6642, 0.0584], ["Ga", 0.3365, 0.0022, 0.0583], ["Ga", 0.1662, 0.1664, 0.0577], ["Ga", 0.3331, 0.499, 0.0577], ["Ga", 0.5003, 0.8335, 0.0575], ["Ga", 0.5016, 0.3349, 0.0575], ["Ga", 0.6667, 0.6665, 0.0575], ["Ga", 0.8338, 0.0008, 0.057], ["Ga", 0.6672, 0.1672, 0.0571], ["Ga", 0.833, 0.4994, 0.0569], ["Ga", 0.997, 0.8327, 0.0581], ["Ga", 0.0008, 0.3339, 0.057], ["N", 0.0, 0.5, 0.0718], ["N", 0.1667, 0.8333, 0.0718], ["N", 0.0, 0.0, 0.0718], ["N", 0.1667, 0.3333, 0.0718], ["N", 0.3333, 0.6667, 0.0718], ["N", 0.3333, 0.1667, 0.0718], ["N", 0.5, 0.5, 0.0718], ["N", 0.6667, 0.8333, 0.0718], ["N", 0.5, 0.0, 0.0718], ["N", 0.6667, 0.3333, 0.0718], ["N", 0.8333, 0.6667, 0.0718], ["N", 0.8333, 0.1667, 0.0718], ["Ga", 0.0, 0.5, 0.1153], ["Ga", 0.1667, 0.8333, 0.1153], ["Ga", 0.0, 0.0, 0.1153], ["Ga", 0.1667, 0.3333, 0.1153], ["Ga", 0.3333, 0.6667, 0.1153], ["Ga", 0.3333, 0.1667, 0.1153], ["Ga", 0.5, 0.5, 0.1153], ["Ga", 0.6667, 0.8333, 0.1153], ["Ga", 0.5, 0.0, 0.1153], ["Ga", 0.6667, 0.3333, 0.1153], ["Ga", 0.8333, 0.6667, 0.1153], ["Ga", 0.8333, 0.1667, 0.1153], ["N", 0.1667, 0.6667, 0.1295], ["N", 0.3333, 1.0, 0.1295], ["N", 0.1667, 0.1667, 0.1295], ["N", 0.3333, 0.5, 0.1295], ["N", 0.5, 0.8333, 0.1295], ["N", 0.5, 0.3333, 0.1295], ["N", 0.6667, 0.6667, 0.1295], ["N", 0.8333, 1.0, 0.1295], ["N", 0.6667, 0.1667, 0.1295], ["N", 0.8333, 0.5, 0.1295], ["N", 0.0, 0.8333, 0.1295], ["N", 1.0, 0.3333, 0.1295], ["Ga", 0.1667, 0.6667, 0.1729], ["Ga", 0.3333, 1.0, 0.1729], ["Ga", 0.1667, 0.1667, 0.1729], ["Ga", 0.3333, 0.5, 0.1729], ["Ga", 0.5, 0.8333, 0.1729], ["Ga", 0.5, 0.3333, 0.1729], ["Ga", 0.6667, 0.6667, 0.1729], ["Ga", 0.8333, 1.0, 0.1729], ["Ga", 0.6667, 0.1667, 0.1729], ["Ga", 0.8333, 0.5, 0.1729], ["Ga", 0.0, 0.8333, 0.1729], ["Ga", 1.0, 0.3333, 0.1729], ["N", 0.0, 0.5, 0.1871], ["N", 0.1667, 0.8333, 0.1871], ["N", 0.0, 0.0, 0.1871], ["N", 0.1667, 0.3333, 0.1871], ["N", 0.3333, 0.6667, 0.1871], ["N", 0.3333, 0.1667, 0.1871], ["N", 0.5, 0.5, 0.1871], ["N", 0.6667, 0.8333, 0.1871], ["N", 0.5, 0.0, 0.1871], ["N", 0.6667, 0.3333, 0.1871], ["N", 0.8333, 0.6667, 0.1871], ["N", 0.8333, 0.1667, 0.1871], ["Ga", 0.0, 0.5, 0.2306], ["Ga", 0.1667, 0.8333, 0.2306], ["Ga", 0.0, 0.0, 0.2306], ["Ga", 0.1667, 0.3333, 0.2306], ["Ga", 0.3333, 0.6667, 0.2306], ["Ga", 0.3333, 0.1667, 0.2306], ["Ga", 0.5, 0.5, 0.2306], ["Ga", 0.6667, 0.8333, 0.2306], ["Ga", 0.5, 0.0, 0.2306], ["Ga", 0.6667, 0.3333, 0.2306], ["Ga", 0.8333, 0.6667, 0.2306], ["Ga", 0.8333, 0.1667, 0.2306], ["N", 0.1667, 0.6667, 0.2448], ["N", 0.3333, 1.0, 0.2448], ["N", 0.1667, 0.1667, 0.2448], ["N", 0.3333, 0.5, 0.2448], ["N", 0.5, 0.8333, 0.2448], ["N", 0.5, 0.3333, 0.2448], ["N", 0.6667, 0.6667, 0.2448], ["N", 0.8333, 1.0, 0.2448], ["N", 0.6667, 0.1667, 0.2448], ["N", 0.8333, 0.5, 0.2448], ["N", 0.0, 0.8333, 0.2448], ["N", 1.0, 0.3333, 0.2448], ["H", 0.3333, 1.0, 0.2674], ["H", 0.1667, 0.1667, 0.2674], ["H", 0.3333, 0.5, 0.2674], ["H", 0.5, 0.8333, 0.2674], ["H", 0.6667, 0.6667, 0.2674], ["H", 0.6667, 0.1667, 0.2674], ["H", 0.8333, 0.5, 0.2674], ["H", 0.0, 0.8333, 0.2674], ["H", 1.0, 0.3333, 0.2674], ["Lu", 0.8729, 0.2226, 0.8133], ["Lu", 0.51, 0.1394, 0.814], ["O", 0.6732, 0.3386, 0.6644], ["O", 0.175, 0.104, 0.7687], ["O", 0.823, 0.0394, 0.896], ["O", 0.8323, 0.485, 0.7188], ["O", 0.6581, 0.3291, 0.9577], ["O", 0.6866, 0.8593, 0.6624], ["Zr", 0.0194, 0.122, 0.7446], ["O", 0.8254, 0.169, 0.6631], ["O", 0.0288, 0.7975, 0.7867], ["Lu", 0.4826, 0.6736, 0.8698], ["O", 0.172, 0.7202, 0.841], ["Lu", 0.8811, 0.682, 0.7494], ["O", 0.1684, 0.3039, 0.959], ["O", 0.8817, 0.492, 0.7751], ["Lu", 0.2069, 0.8821, 0.8739], ["O", 0.0688, 0.2027, 0.8256], ["O", 0.3959, 0.4889, 0.7274], ["O", 0.8661, 0.9992, 0.7784], ["O", 0.3085, 0.556, 0.9006], ["Zr", 0.1749, 0.1372, 0.9364], ["Lu", 0.7055, 0.8409, 0.8146], ["Zr", 0.1439, 0.5449, 0.8702], ["O", 0.9918, 0.8212, 0.8929], ["O", 0.033, 0.2949, 0.7667], ["O", 0.5195, 0.0043, 0.9585], ["Lu", 0.5834, 0.4845, 0.8093], ["O", 0.4715, 0.4787, 0.6645], ["O", 0.7023, 0.2171, 0.8399], ["Lu", 0.3376, 0.198, 0.8721], ["O", 0.8262, 0.6483, 0.9585], ["O", 0.7067, 0.6565, 0.7786], ["O", 0.023, 0.9861, 0.9587], ["O", 0.2981, 0.6209, 0.6647], ["O", 0.7947, 0.0399, 0.8375], ["O", 0.527, 0.8418, 0.8398], ["O", 0.8138, 0.6745, 0.6634], ["Lu", 0.4911, 0.6874, 0.9355], ["Lu", 0.2021, 0.4102, 0.806], ["Lu", 0.9782, 0.0668, 0.8668], ["O", 0.2757, 0.0444, 0.9103], ["O", 0.8461, 0.0392, 0.7175], ["Lu", 0.5525, 0.6672, 0.7483], ["O", 0.6641, 0.8354, 0.9607], ["Lu", 0.6866, 0.0006, 0.7555], ["O", 0.0077, 0.9002, 0.7249], ["O", 0.2028, 0.5911, 0.7845], ["O", 0.3132, 0.6464, 0.9612], ["O", 0.3008, 0.5599, 0.8411], ["Lu", 0.8418, 0.8479, 0.6906], ["Lu", 0.3686, 0.2942, 0.7499], ["O", 0.6769, 0.1619, 0.7168], ["Lu", 0.4964, 0.1637, 0.6913], ["Lu", 0.6367, 0.496, 0.9328], ["O", 0.4269, 0.0425, 0.8599], ["Lu", 0.1641, 0.4704, 0.936], ["O", 0.172, 0.0299, 0.8471], ["O", 0.8887, 0.8661, 0.8392], ["O", 0.342, 0.1668, 0.6629], ["O", 0.3932, 0.4437, 0.7865], ["Lu", 0.2117, 0.9115, 0.7563], ["O", 0.1715, 0.8484, 0.6647], ["O", 0.1242, 0.7125, 0.7325], ["Lu", 0.6794, 0.3505, 0.8697], ["O", 0.3612, 0.9481, 0.7902], ["Lu", 0.6937, 0.3197, 0.7518], ["O", 0.5129, 0.0057, 0.6642], ["Lu", 0.0536, 0.9932, 0.8082], ["O", 0.8448, 0.1918, 0.9592], ["O", 0.1801, 0.219, 0.7136], ["O", 0.6699, 0.1805, 0.9052], ["Zr", 0.6646, 0.996, 0.6878], ["O", 0.7161, 0.6764, 0.72], ["Lu", 0.3555, 0.7676, 0.8094], ["O", 0.515, 0.3185, 0.9026], ["O", 0.0063, 0.5148, 0.9575], ["O", 0.7951, 0.5386, 0.8406], ["O", 0.0122, 0.4332, 0.8329], ["O", 0.6153, 0.6474, 0.8398], ["Lu", 0.1702, 0.0239, 0.6898], ["O", 0.0118, 0.3994, 0.9002], ["Lu", 0.8679, 0.3538, 0.688], ["Lu", 0.9805, 0.6041, 0.8151], ["O", 0.5031, 0.3117, 0.8405], ["O", 0.1613, 0.202, 0.8956], ["O", 0.54, 0.8511, 0.9026], ["O", 0.1529, 0.6904, 0.9002], ["O", 0.986, 0.523, 0.6599], ["Lu", 0.4809, 0.1399, 0.9315], ["O", 0.4956, 0.5188, 0.9602], ["O", 0.5424, 0.3344, 0.721], ["O", 0.6948, 0.1632, 0.7815], ["O", 0.0038, 0.0005, 0.6624], ["O", 0.5497, 0.814, 0.7804], ["Lu", 0.6533, 0.5046, 0.6896], ["O", 0.6207, 0.6392, 0.9017], ["O", 0.5312, 0.2956, 0.7805], ["O", 0.3456, 0.1768, 0.9613], ["O", 0.5738, 0.8511, 0.7203], ["Lu", 0.637, 0.0247, 0.8686], ["Lu", 0.0591, 0.503, 0.7505], ["Lu", 0.7969, 0.6944, 0.8703], ["O", 0.0894, 0.4479, 0.7063], ["Lu", 0.8377, 0.342, 0.9307], ["O", 0.8149, 0.5149, 0.9044], ["Lu", 0.7054, 0.0074, 0.934], ["Lu", 0.2786, 0.4334, 0.6907], ["O", 0.3303, 0.0545, 0.7221], ["Lu", 0.1534, 0.6684, 0.6865], ["Lu", 0.9874, 0.6876, 0.9266]]}, "definitions": "The barrier for holes is the channel's valence edge less the insulator's, and that for electrons is the insulator's conduction edge less the channel's. By our own rule, the glass's valence edge passes over one filled level for every 20 anions, which in oxides usually puts it 0.2 to 0.7 eV under the highest, and with nitrogen can put it further. Its conduction edge passes over up to as many empty levels that are spread over fewer than ten atoms.", "run_times": ["r²SCAN and HSE06 on the channel's crystal (4 atoms): 11 s on 16 vCPUs (Intel Xeon).", "melt, quench and vibrations of the glass with PET-MAD, 6 runs (102 atoms): 1,187 to 1,775 s each on 4 vCPUs (AMD EPYC, Intel Xeon).", "r²SCAN relaxation of the glass in the DFT code, 6 runs (102 atoms): 189 to 896 s each on 16 vCPUs (AMD EPYC).", "levels of the glass in the DFT code, once with HSE06 and twice with dielectric-dependent PBE0, 6 runs (102 atoms): 499 to 1,055 s each on 16 vCPUs (AMD EPYC, Intel Xeon).", "melt and quench of the insulator on the channel with PET-MAD, 10 runs (279 atoms): 718 to 1,921 s each on 16 vCPUs (AMD EPYC, Intel Xeon).", "r²SCAN relaxation of the stack in the DFT code, 10 runs (369 atoms): 436 to 735 s each on 16 vCPUs (AMD EPYC, Intel Xeon)."]}